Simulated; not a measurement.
{"formula": "ZrSiO4", "space_group": "I4_1/amd", "property": "the gap and the moments in a hybrid functional", "method": {"name": "a hybrid functional, starting from the crystal as relaxed in r²SCAN", "program": "dft", "settings": {"hybrid": "r2SCAN0"}, "run_in": "r²SCAN0", "as_run": ["The DFT code calculated the crystal as relaxed in r²SCAN, with no atom moved, in r²SCAN0, which has 25% exact exchange at every range, with the rest of exchange and correlation from r²SCAN."], "in_general": "Bands and any moments are made self-consistent in the hybrid from the ground state's magnetic order, with atoms held and without spin–orbit coupling. The less a crystal screens, the more exact exchange it needs. In our tests against 125 nonmagnetic solids' measured gaps, HSE06 was mostly nearer where PBE0 gave under 5 eV, which averaged 0.5 too wide. PBE0 was nearer above. Beyond 6.5 eV both fell short. The DFT code gives the levels and the moments, and our own scripts find the band edges among them."}, "notes": ["The DFT code calculated the crystal as relaxed in r²SCAN, with no atom moved, in r²SCAN0, which has 25% exact exchange at every range, with the rest of exchange and correlation from r²SCAN."], "values": {"band_gap_by_r²SCAN0_in_eV": 7.63}, "structure": {"origin_choice": 2, "cell": {"a": 6.624, "c": 5.988}, "sites": [["Zr", "4a", 0, 0.75, 0.125], ["Si", "4b", 0, 0.25, 0.375], ["O", "16h", 0, 0.066, 0.1959]], "relaxed_in": "r²SCAN", "starting_structure": "a measured one from the Crystallography Open Database"}, "notes_on_the_results": {"notes": ["Band gap (r²SCAN0): 7.63 eV, indirect, from Γ to a point near k = (0.42, 0.39, 0.45). The least direct gap is 7.91 eV, at Γ. r²SCAN's own gap is 5.24 eV, and its least direct gap is 5.46 eV. Here k is in the reciprocal axes of the conventional cell."]}, "run_times": {"this_calculation": ["r²SCAN0 single point with band energies (12 atoms, 45 k-points, bands at 5 k-points): 37 s on 16 vCPUs (AMD EPYC)."]}}